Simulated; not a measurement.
{"formula": "Y8RuPd2", "space_group": "C2/m", "property": "magnetic ordering temperature, exchange couplings and magnons", "method": {"name": "r²SCAN linear response, with a classical Monte Carlo", "program": "The DFT code and UppASD 6.0.2"}, "notes": ["The spins are turned slightly, with all the electrons free to relax, and the energy is mapped on E = −Σ J e·e over pairs of unit vectors, so a positive J favours parallel spins.", "The response is on a k-mesh of 384 points, with 122 empty bands and a smearing of 0.1 eV.", "The model leaves out anisotropy, which can hold a collinear order against a small gain.", "The Curie–Weiss temperature is much rougher than an ordering temperature, and can have the wrong sign where couplings compete.", "A coupling's neighbours are the number of such pairs that an atom of its first site has, on average.", "An element's sites are numbered as they come in the structure."], "caution": "Some of these results are doubtful; see the notes after them.", "values": {"curie_temperature_K": null, "mean_field_temperature_K": null, "curie_weiss_temperature_K": 29, "model_keeps_the_order": false, "magnon_bandwidth_meV": null, "mean_spins_with_what_they_induce_μB": {"Y1": 0.24}, "chief_couplings": [{"pair": "Y1–Y1", "distance_Å": 3.43, "neighbours": 1, "J_meV": 8.7}, {"pair": "Y1–Y1", "distance_Å": 5.13, "neighbours": 2, "J_meV": -0.42}, {"pair": "Y1–Y1", "distance_Å": 5.85, "neighbours": 1, "J_meV": -0.4}, {"pair": "Y1–Y1", "distance_Å": 5.94, "neighbours": 2, "J_meV": 0.11}, {"pair": "Y1–Y1", "distance_Å": 9.0, "neighbours": 4, "J_meV": 0.14}]}, "structure": {"cell": {"a": 17.243, "b": 5.133, "c": 6.756, "beta": 106.19}, "sites": [["Y", "4i", 0.0897, 0, 0.4368], ["Y", "4i", 0.1643, 0, 0.9697], ["Y", "4i", 0.2995, 0, 0.6858], ["Y", "4i", 0.4668, 0, 0.2064], ["Ru", "2a", 0, 0, 0], ["Pd", "4i", 0.3104, 0, 0.2841]], "relaxed_in": "r²SCAN", "starting_structure": "a calculated one from the Alexandria database"}, "ground_state": {"method": "r²SCAN", "program": "dft", "energy_above_hull_meV_per_atom": 51, "magnetic_order": "ferromagnetic"}, "notes_on_the_results": {"notes": ["No d or f shell in it has a moment of over 0.25 μB, so the model takes the atoms with the largest moments for its spins. Such moments needn't act as rigid spins, so its temperatures may be far off.", "In this calculation it is a metal.", "All of one atom's couplings add up to: Y1 +7.61 meV. The model fades them out between 7 and 14 Å, and each sum is of the faded ones, though the chief couplings are given whole.", "Cooled in UppASD, the model ends in a spiral with a period of about 12 Å, 1.0 meV per spin below this order. That gain is 21.1% of the cooled state's energy. In that state the Y1–Y1 pairs at 5.85 Å that are parallel in this order have a mean cosine of −1.00, and the Y1–Y1 pairs at 8.48 Å that are parallel in this order have a mean cosine of −0.45.", "In a classical Monte Carlo (UppASD) the cooled state orders at 3.5 K, against 37 K in mean field. Since that state isn't the collinear order that was calculated, neither of its temperatures is given as a value. Couplings from small turns may not hold so far from the calculated order, so they suggest only that turning some spins would lower it. Moments this small change their size as they turn, which the model leaves out, so the temperatures may be wrong by a factor of two or more.", "The remaining notes are on the crystal's structure and ground state.", "DFT often gives a metal weak moments that the real one lacks, so this one's may not be real."]}, "run_times": {"this_property": ["r²SCAN single point (11 atoms, 64 k-points, spin-polarised, light settings): 23 s on 4 vCPUs (AMD EPYC).", "r²SCAN single point with exchange couplings (11 atoms, 384 k-points, spin-polarised): 35 min on 16 vCPUs (AMD EPYC).", "UppASD, classical Heisenberg Monte Carlo temperature scan with the model's ground state (2 spins and 75 couplings per cell, supercells of some thousands of spins): 62 s on 16 vCPUs (AMD EPYC).", "Together these used 9.7 vCPU-hours."]}}